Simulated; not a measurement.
{"formula": "AgMoO3F", "space_group": "P2_1/m", "property": "lattice thermal conductivity", "of": {"temperature_K": 600}, "method": {"name": "the phonons' Boltzmann equation by relaxation times, with three-phonon and isotope scattering, and wave-like tunnelling between branches, on forces from r²SCAN", "program": "The DFT code and phono3py 4.13, with our own scripts for the force constants", "known_error": "In our tests near 300 K, some in PBEsol, crystals that were too anharmonic for this method or had imaginary modes came out at 0.3 to 4 times the measured value."}, "notes": ["The crystal is taken as perfectly ordered, and any mixing of its elements on one kind of site, as in a solid solution, would usually lower the conductivity, and greatly if their masses differ widely.", "Wavevectors q are in the reciprocal axes of the conventional cell.", "The remaining notes are on the crystal's structure and ground state.", "r²SCAN puts Cu's and Ag's filled d levels too high, so such a compound's gap is typically 0.8 to 1.5 eV too narrow, and can close."], "caution": "Some of these results are doubtful; see the notes after them.", "structure": {"cell": {"a": 6.751, "b": 3.692, "c": 7.683, "beta": 117.95}, "sites": [["Ag", "2e", 0.0843, 0.25, 0.1806], ["Mo", "2e", 0.4271, 0.25, 0.7841], ["O", "2e", 0.2874, 0.25, 0.5348], ["O", "2e", 0.5695, 0.25, 0.1394], ["O", "2e", 0.7096, 0.25, 0.8331], ["F", "2e", 0.1407, 0.25, 0.8147]], "relaxed_in": "r²SCAN", "starting_structure": "a guess, made by putting other elements into another crystal's structure, and relaxing or resizing it with learned potentials"}, "values": {"conductivity_W_per_m_K": null}, "ground_state": {"method": "r²SCAN", "program": "dft", "energy_above_hull_meV_per_atom": 0, "magnetic_order": "none"}, "notes_on_the_results": {"notes": ["The conductivity isn't settled, since the fitted force constants give imaginary phonons, among them one of 18i cm⁻¹ at q = (0, 0, 1/2) (in the Brillouin zone of P2_1/m), moving the atoms mostly along a, with 40% of its kinetic energy on Ag, 36% on Mo and 18% on O, so the crystal may be unstable at 0 K in this method, though the error from the fit or the k-points can be as large in a soft mode.", "With the imaginary modes simply left out, phono3py gives 1.4 W/(m K) at 600 K, as a mean over directions, with principal values from 0.73 to 2.5. That is by relaxation times and tunnelling, and without four-phonon scattering. It may be far off, and counts as no value. In our test in DFT, five real crystals with modes of up to 110i cm⁻¹ came out at 0.3 to 1.9 times their measured conductivities.", "In its harmonic spectrum, by frozen waves, a mode at Γ or on the zone's boundary is too soft, beside the calculation's noise, to be sure of its frequency or that it's real.", "The remaining notes are on the crystal's structure and ground state.", "The crystal's relaxation moved far from the starting structure."]}, "run_times": {"this_property": ["Drawing of randomly displaced supercells: 2 s on 4 vCPUs (AMD EPYC).", "r²SCAN single point, 100 runs: from 15 s (48 atoms, 4 k-points) to 46 s (48 atoms, 2×2×2 k-mesh) on 4 vCPUs (AMD EPYC), summing to 42 min.", "r²SCAN single point, 22 runs: from 9 s (60 atoms, 2×2×2 k-mesh) to 20 s (60 atoms, 12 k-points) on 16 vCPUs, summing to 5.2 min.", "r²SCAN DFPT permittivity and Born charges with their ground state (12 atoms, 96 k-points, further k-points of its own for the field's response): 20 s on 16 vCPUs (AMD EPYC).", "phono3py, harmonic phonons, after a fit of force constants to given forces (12 atoms, 735 q-points): 64 s on 16 vCPUs (Intel Xeon).", "phono3py, phonon Boltzmann transport by relaxation times with three-phonon scattering, after a fit of force constants to given forces (12 atoms, 735 q-points): 2.8 min on 16 vCPUs (Intel Xeon).", "Together these used 5.3 vCPU-hours."]}}